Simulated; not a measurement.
{"formula": "Ac3CuGa2O9", "space_group": "P-3m1", "property": "magnetic ground state among collinear orders", "method": {"name": "r²SCAN", "program": "dft", "known_error": "On insulators without a U in our tests, it told rightly whether a magnet has a net moment or is an antiferromagnet in 124 of 135, missed measured ordered moments by 0.4 μB on average, and gave an order to 9 of 22 that really have none."}, "notes": ["The moments are spins alone, and a site's is that within a sphere whose radius is about 0.4 of its atom's shortest bond.", "A label such as O2 counts that element's sites, in the structure's order.", "The values with spin–orbit coupling rest on a further run, with no atom moved and the spins started along c. All the others leave it out."], "caution": "Some of these results are doubtful; see the notes after them.", "values": {"magnetic_order": "antiferromagnetic", "kind_of_order_is_decided_in_this_method": true, "net_moment_μB_per_formula_unit": 0.0, "site_moments_μB": {"Cu": [0.98, -0.98], "O2": [0.11, -0.11]}, "with_spin_orbit": {"sizes_of_spin_moments_μB": {"Cu": 0.97}}, "without_it_on_the_same_k_points": {"sizes_of_spin_moments_μB": {"Cu": 0.98}}, "list_of_orders": [{"order": "the ground state's order (spins opposed in 2/3 of the Cu–Cu pairs at 5.57 Å and none at 6.82 Å)", "energy_meV_per_magnetic_atom": -68}, {"order": "spins opposed in 2/3 of the Cu–Cu pairs at 5.57 Å and all at 6.82 Å", "energy_meV_per_magnetic_atom": -67}, {"order": "spins opposed in none of the Cu–Cu pairs at 5.57 Å and all at 6.82 Å", "energy_meV_per_magnetic_atom": -10.0}, {"order": "parallel spins", "energy_meV_per_magnetic_atom": 0}]}, "structure": {"cell": {"a": 5.569, "c": 6.824}, "sites": [["Cu", "1a", 0, 0, 0], ["Ga", "2d", "1/3", "2/3", 0.3362], ["Ac", "1b", 0, 0, 0.5], ["Ac", "2d", "1/3", "2/3", 0.8385], ["O", "3f", 0.5, 0, 0.5], ["O", "6i", 0.1675, 0.8325, 0.1672]], "relaxed_in": "r²SCAN", "starting_structure": "a calculated one from the Alexandria database"}, "ground_state": {"method": "r²SCAN", "program": "dft", "energy_above_hull_meV_per_atom": 26}, "notes_on_the_results": {"notes": ["By their coarse meshes of k-points, the list's energies can be several meV off.", "Spins are opposed in 2/3 of the Cu–Cu pairs at 5.57 Å and in none at 6.82 Å. The spins form alternating (100) layers, 4.8 Å apart.", "This is the lowest state found from five collinear starts. The list's distances and energies, per Cu, are from rougher runs with fewer k-points, on the structure relaxed from parallel spins. With the two compared states relaxed and with the full k-points, this state lies 69 meV per Cu below parallel spins. The list leaves out the state without moments, which lies at +336.", "By our own fit to the orders' energies, the Cu–Cu pairs at 5.57 Å favour opposed spins, yet this order has 1/3 of them parallel. So a non-collinear order, which this search leaves out, is likely to be lower.", "Without a U, the gap in r²SCAN of a compound with moments on an open d shell can be several times too narrow."]}}